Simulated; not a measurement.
{"formula": "Fe", "space_group": "P6/mmm", "property": "orbital make-up of the electronic states", "method": {"name": "r²SCAN, with Löwdin's projections of the states", "program": "our DFT code", "known_error": "In our tests on 61 crystals, our DFT code and VASP agreed within 0.05 eV on a centre and 1 point on a share nine times in ten, but another choice of orbitals often changes a share by 10 to 60% of itself, and typically moves a centre by 0.1 eV, or by 0.3 for an early metal's d and 0.7 for a metal's p."}, "notes": ["Our DFT code projects the states on free atoms' orbitals, made orthogonal by Löwdin's method, and our own script averages over energy, so counts and shares are approximate.", "A shell's centre is the mean energy of the middle 80% of its filled states, over all its element's atoms, and its marks are the means around their 10% and 90% points. Its count includes its share of the bonds, so a formally empty shell has one too.", "Energies are from the Fermi level, and states are counted down to −12 eV. A shell may have gaps between its marks, so its centre is a mean and needn't be a level. Weight in a distant band can pull a mark far out, and the centre too.", "Densities of states are of both spins, and are converged to about 5%, except beside narrow peaks and in dips. Those at the Fermi level are averaged over about 0.1 eV, so beside a steep edge they take in its tail.", "The rest of the states lies in shells that aren't named, such as most elements' outer s, or in no orbital, as between the atoms. Most metals' empty p shells aren't projected on, so their neighbours' counts and shares take in part of that weight.", "The remaining notes are on the crystal's structure and ground state.", "r²SCAN can give a metal moments that are too large, or that the real one lacks, and can choose the wrong order."], "caution": "The crystal's structure or ground state is in some doubt; see the notes after the results.", "values": {"filled_shells": {"Fe 3d": {"electrons_per_atom": 6.7, "centre_eV": -2.8, "lower_mark_eV": -4.9, "upper_mark_eV": -1.1}}, "states_at_the_fermi_level_per_eV_per_atom": 0.66, "mean_states_per_eV_per_atom_in_ranges_from_the_fermi_level": {"−1.5 to 0 eV": 0.85, "−0.3 to 0 eV": 0.65, "0 to 0.3 eV": 0.68, "0 to 1.5 eV": 0.81}, "shares_at_the_fermi_level_percent": {"Fe 3d": 84, "the rest": 16}, "states_at_the_fermi_level_per_eV_per_atom_of_its_element": {"Fe 3d": 0.55}}, "structure": {"cell": {"a": 4.209, "c": 2.4}, "sites": [["Fe", "1a", 0, 0, 0], ["Fe", "2d", "1/3", "2/3", 0.5]], "relaxed_in": "r²SCAN", "starting_structure": "a calculated one from the Alexandria database"}, "ground_state": {"method": "r²SCAN", "program": "our DFT code", "energy_above_hull_meV_per_atom": 144, "magnetic_order": "ferromagnetic"}, "notes_on_the_results": {"notes": ["Within 1.5 eV of the Fermi level the density of states, per eV and atom and averaged over about 0.1 eV, is highest (1.55) at the lower end of that range. Within 1.5 eV of the Fermi level it is lowest (0.52) at +0.95 eV.", "The remaining notes are on the crystal's structure and ground state.", "Another structure of this formula, a measured one (COD 9006587) in space group Im-3m, lies 144 meV per atom below the crystal."]}, "run_times": {"this_property": ["Our DFT code, r²SCAN single point with density of states (3 atoms, 1,500 k-points, 8,748-point k-mesh for the density of states, spin-polarised): 47 s on 4 vCPUs (Intel Xeon)."]}}